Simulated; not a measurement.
{"material": "amorphous SiO₂/largely crystalline HfO₂ with an oxide layer of Y", "family": "dipole layers between amorphous silica and largely crystalline hafnia", "design": {"dopant": "Y", "codopant": null, "share": 50}, "added_cations_1e14_per_cm2": {"Y": 7.26}, "method": "Learned potentials made this structure. NEP89 quenched the two films, and PET-MAD relaxed them, and then, with every mass set to 25 u, melted the middle of the stack at 5000 K, held it at 3200 K for 4.5 ps, cooled it to 1400 K in 9 ps and then to 100 K, and relaxed it. r²SCAN at 500 eV (PAW, Γ point, dipole correction) then relaxed it for up to 12 steps, towards 0.12 eV/Å. Atoms tagged 0 stayed where the potentials put them, and those tagged 2 moved as one body. The undoped stacks' and crystalline oxides' values were calculated beforehand in the DFT code, with the same PAW files. A threshold shift is the vacuum step of a blank, which is the same stack with a layer of HfO₂, less this stack's.", "check_against_measurements": "This method missed its check: for six elements, differences between mean shifts were 0.32 V off, where 0.25 was allowed and predicting no change gives 0.44. That supports a large change's direction, and not its size. The other quantities are unchecked. Measured with Y alone, in other stacks: −0.14 V for 0.1 nm of its oxide, and −0.22 V for 0.7 nm (Zheng et al., IEEE Transactions on Electron Devices, 2022).", "limits": "There is no silicon channel, gate metal or fixed charge, and the layer was put at the interface by hand. The potentials have no explicit long-range electrostatics. PET-MAD's energies favour large dipoles more than r²SCAN's do, so it probably exaggerates differences between layers. The slab's free faces can set its gap. The melt's height is fixed by an assumed volume for each oxide, which the added thickness mostly repeats.", "note": "This is one small glass. Its step scatters from glass to glass by 0.6 to 1.2 V, depending on the layer, so only the mean of many is a prediction. A state's shares are as the DFT code divides it among the atoms, and another division would give other shares.", "zero_of_the_shifts": "The blank only adds HfO₂ to HfO₂, which should shift nothing, yet its vacuum step lies 0.26 ± 0.05 V from that of the stack with no layer, for an unknown cause. So the zero of these shifts is unsure by about that much, and those from the blank were mostly more negative than the measured ones.", "threshold_shift_of_all_cells_V": {"mean": -0.468, "standard_error": 0.07, "cells": 128, "mean_from_the_stack_with_no_layer": -0.203}, "r2SCAN": {"vacuum_step_hafnia_less_silica_eV": -2.101, "slab_gap_eV": 3.733, "highest_filled_state_shares": {"O": 0.95, "Si": 0.03, "Hf": 0.0, "Y": 0.02}, "lowest_empty_state_shares": {"O": 0.39, "Si": 0.0, "Hf": 0.61, "Y": 0.0}, "threshold_shift_V": 0.421, "largest_force_left_eV_per_angstrom": 0.113, "dopants": {"Y": {"effective_coordination_number": 5.42, "oxygen_bond_angstrom": 2.293, "share_of_its_oxygens_on_Si": 0.52, "share_of_its_oxygens_on_Hf": 0.44}}, "Si_O_Si_bridges": 42, "oxygens_on_one_Si": 12, "O_O_bonds": 0}, "structure_from_the_learned_potentials": {"cell_angstrom": [10.5, 10.5, 29.0], "elements": "O O Si O O Si O Si Si O O O Si O O O O O O O O O O Si O O O O O Si Si O Si Si O O O O Si O O O O Si Si O Si Si Si O O Si Si O Si O O O Si O O O Si O Si O O Si O O O Si O O Hf O O O Hf O Hf O O O O O O Hf O O Hf O O O O O Hf O Hf O Hf O Hf O Hf Hf O Hf Hf Hf O Hf O O Hf O O Hf O Hf O Hf O O O O O O O O Hf Hf O Hf O O O O Hf O Hf O O O O O Y O Y O Y Y Y O O O O O O Y Y O O Y", "tags": "10111001000001111011110001100110010111100010001010000010110100100001101012122121121112211211112112221122221222212121212211221221111211122221121211111111111111111111", "positions_angstrom": [[3.23, 6.206, 10.83], [4.267, 9.809, 8.635], [3.977, 10.283, 11.662], [10.104, 4.325, 13.598], [3.72, 10.491, 13.21], [1.011, 0.326, 6.588], [6.202, 9.382, 6.714], [8.808, 3.528, 12.957], [4.406, 6.244, 7.056], [1.91, 1.123, 5.486], [3.037, 5.492, 7.447], [6.726, 3.792, 5.027], [10.164, 8.204, 6.475], [0.939, 6.277, 9.925], [8.877, 2.253, 13.973], [5.401, 0.284, 11.113], [8.937, 3.59, 11.318], [7.624, 4.59, 7.445], [2.333, 8.399, 9.641], [6.898, 10.392, 13.296], [1.54, 4.636, 11.917], [2.839, 0.254, 10.543], [8.337, 10.475, 7.705], [10.288, 6.881, 9.016], [7.386, 8.302, 8.754], [2.109, 4.058, 9.287], [7.831, 9.537, 10.975], [5.408, 3.419, 7.308], [9.9, 5.67, 8.01], [2.828, 7.779, 11.069], [6.9, 0.159, 11.716], [10.489, 1.35, 7.293], [3.357, 1.663, 6.013], [1.984, 5.195, 10.453], [8.288, 2.269, 6.373], [1.899, 4.443, 14.64], [4.767, 2.612, 14.673], [4.255, 6.607, 13.729], [7.771, 8.033, 10.319], [9.252, 4.658, 5.523], [2.946, 2.609, 7.294], [0.332, 9.541, 5.862], [4.147, 8.597, 11.57], [2.288, 4.052, 7.622], [7.985, 3.82, 6.055], [8.599, 2.178, 9.009], [7.896, 2.803, 10.316], [4.647, 9.438, 7.094], [2.743, 9.885, 9.157], [0.233, 6.815, 5.84], [1.908, 10.267, 7.812], [6.268, 4.406, 8.298], [8.918, 1.454, 7.611], [4.84, 5.424, 5.691], [3.623, 2.194, 15.688], [10.433, 8.205, 8.089], [1.705, 8.208, 12.162], [6.674, 3.782, 9.753], [7.622, 9.087, 7.368], [9.22, 7.296, 10.165], [4.16, 0.255, 6.241], [5.475, 5.844, 8.265], [1.053, 5.068, 13.415], [4.175, 7.852, 6.847], [10.364, 5.351, 6.478], [8.543, 8.26, 6.315], [1.026, 4.237, 6.621], [1.085, 8.193, 13.671], [8.54, 8.198, 16.605], [4.233, 2.712, 5.097], [7.448, 1.639, 11.318], [5.255, 3.833, 5.712], [8.024, 4.362, 20.046], [6.68, 0.75, 23.913], [6.856, 2.657, 19.907], [6.683, 4.25, 23.923], [1.429, 0.748, 23.914], [0.766, 6.598, 13.795], [2.724, 9.49, 23.544], [0.12, 5.991, 18.285], [9.436, 7.756, 18.308], [9.45, 2.498, 22.154], [10.283, 0.696, 16.236], [0.204, 4.247, 20.282], [5.867, 0.739, 20.212], [9.122, 7.75, 23.966], [6.728, 5.996, 21.961], [4.15, 4.143, 18.615], [5.948, 5.061, 15.506], [6.725, 9.5, 21.956], [1.57, 5.991, 19.714], [4.055, 0.766, 16.458], [5.48, 5.959, 18.347], [5.514, 7.72, 20.275], [6.729, 2.506, 21.959], [3.05, 9.758, 18.447], [9.406, 4.229, 18.483], [1.477, 5.994, 21.961], [2.727, 2.494, 23.547], [6.681, 7.751, 23.915], [6.91, 9.352, 19.86], [0.695, 0.715, 20.2], [7.976, 9.496, 23.54], [4.197, 9.492, 22.154], [0.063, 0.748, 22.44], [7.977, 2.496, 23.544], [8.118, 5.907, 18.041], [7.977, 5.997, 23.546], [2.726, 5.992, 23.549], [0.062, 7.747, 22.44], [3.87, 7.744, 23.971], [4.603, 0.698, 18.366], [3.875, 4.242, 23.973], [8.478, 9.937, 18.777], [5.311, 7.744, 22.444], [8.06, 7.667, 19.878], [4.199, 5.994, 22.161], [8.792, 1.0, 17.482], [1.428, 7.744, 23.916], [0.066, 4.247, 22.444], [2.706, 4.292, 19.98], [1.471, 9.337, 19.761], [9.121, 0.744, 23.965], [9.448, 9.498, 22.148], [5.707, 2.567, 18.24], [3.869, 0.739, 23.967], [1.479, 2.504, 21.96], [7.399, 0.77, 16.179], [0.236, 7.753, 20.279], [5.487, 4.241, 20.298], [4.213, 7.693, 18.488], [5.316, 4.246, 22.448], [2.753, 7.68, 19.923], [1.438, 2.584, 19.757], [3.012, 5.927, 18.062], [4.202, 2.496, 22.16], [1.475, 9.495, 21.957], [9.125, 4.245, 23.967], [5.311, 0.744, 22.441], [5.633, 9.359, 18.311], [6.89, 5.996, 19.814], [1.432, 4.247, 23.922], [6.736, 7.823, 14.437], [9.449, 5.997, 22.157], [6.858, 7.081, 11.221], [0.56, 9.014, 17.979], [6.866, 2.928, 15.191], [3.277, 1.997, 19.136], [6.266, 6.149, 13.031], [0.57, 2.996, 17.992], [8.309, 9.562, 14.72], [6.735, 6.815, 16.429], [4.511, 8.717, 14.254], [4.523, 7.642, 16.435], [2.219, 8.622, 14.818], [3.562, 3.49, 16.767], [10.285, 9.071, 13.976], [8.785, 3.26, 16.711], [2.093, 1.728, 15.356], [1.728, 10.166, 16.312], [0.193, 2.834, 15.461], [7.422, 4.258, 13.371], [8.597, 2.19, 19.113], [3.733, 5.524, 15.526]]}, "structure_after_r2SCAN": {"cell_angstrom": [10.5, 10.5, 29.0], "elements": "O O Si O O Si O Si Si O O O Si O O O O O O O O O O Si O O O O O Si Si O Si Si O O O O Si O O O O Si Si O Si Si Si O O Si Si O Si O O O Si O O O Si O Si O O Si O O O Si O O Hf O O O Hf O Hf O O O O O O Hf O O Hf O O O O O Hf O Hf O Hf O Hf O Hf Hf O Hf Hf Hf O Hf O O Hf O O Hf O Hf O Hf O O O O O O O O Hf Hf O Hf O O O O Hf O Hf O O O O O Y O Y O Y Y Y O O O O O O Y Y O O Y", "tags": "10111001000001111011110001100110010111100010001010000010110100100001101012122121121112211211112112221122221222212121212211221221111211122221121211111111111111111111", "positions_angstrom": [[3.247, 6.077, 10.734], [4.267, 9.809, 8.635], [3.85, 10.201, 11.63], [9.944, 4.206, 13.507], [3.533, 10.321, 13.174], [1.011, 0.326, 6.588], [6.202, 9.382, 6.714], [8.735, 3.34, 12.811], [4.406, 6.244, 7.056], [1.91, 1.123, 5.486], [3.037, 5.492, 7.447], [6.726, 3.792, 5.027], [10.164, 8.204, 6.475], [0.943, 6.255, 9.904], [8.852, 2.026, 13.743], [5.26, 0.264, 11.105], [8.944, 3.495, 11.205], [7.624, 4.59, 7.445], [2.401, 8.286, 9.502], [6.735, 10.417, 13.269], [1.445, 4.546, 11.829], [2.713, 0.145, 10.52], [8.337, 10.475, 7.705], [10.288, 6.881, 9.016], [7.386, 8.302, 8.754], [2.07, 3.99, 9.259], [7.701, 9.429, 11.064], [5.408, 3.419, 7.308], [9.9, 5.67, 8.01], [2.848, 7.652, 10.933], [6.764, 0.124, 11.681], [10.489, 1.35, 7.293], [3.357, 1.663, 6.013], [1.948, 5.125, 10.403], [8.288, 2.269, 6.373], [1.729, 4.407, 14.501], [4.652, 2.399, 14.247], [4.199, 6.424, 13.441], [7.738, 7.966, 10.298], [9.252, 4.658, 5.523], [2.946, 2.609, 7.294], [0.332, 9.541, 5.862], [4.117, 8.523, 11.486], [2.288, 4.052, 7.622], [7.985, 3.82, 6.055], [8.599, 2.178, 9.009], [7.834, 2.757, 10.27], [4.647, 9.438, 7.094], [2.731, 9.818, 9.115], [0.233, 6.815, 5.84], [1.908, 10.267, 7.812], [6.268, 4.406, 8.298], [8.918, 1.454, 7.611], [4.84, 5.424, 5.691], [3.514, 1.968, 15.263], [10.433, 8.205, 8.089], [1.668, 8.043, 11.978], [6.625, 3.76, 9.752], [7.622, 9.087, 7.368], [9.235, 7.318, 10.178], [4.16, 0.255, 6.241], [5.475, 5.844, 8.265], [0.861, 4.976, 13.279], [4.175, 7.852, 6.847], [10.364, 5.351, 6.478], [8.543, 8.26, 6.315], [1.026, 4.237, 6.621], [1.082, 7.986, 13.483], [8.481, 8.017, 16.24], [4.233, 2.712, 5.097], [7.351, 1.57, 11.224], [5.255, 3.833, 5.712], [7.898, 4.147, 19.65], [6.567, 0.515, 23.485], [6.738, 2.432, 19.491], [6.57, 4.014, 23.494], [1.316, 0.513, 23.485], [0.448, 6.502, 13.535], [2.612, 9.255, 23.116], [0.045, 5.757, 17.864], [9.375, 7.531, 17.932], [9.337, 2.263, 21.726], [10.132, 0.516, 15.893], [0.104, 4.013, 19.869], [5.762, 0.515, 19.784], [9.009, 7.515, 23.537], [6.615, 5.761, 21.533], [4.057, 3.899, 18.198], [5.857, 4.87, 15.163], [6.612, 9.265, 21.528], [1.487, 5.749, 19.289], [3.949, 0.543, 16.033], [5.392, 5.72, 17.943], [5.408, 7.501, 19.863], [6.616, 2.271, 21.531], [3.047, 9.506, 18.142], [9.292, 4.024, 18.127], [1.364, 5.759, 21.533], [2.614, 2.259, 23.119], [6.568, 7.516, 23.486], [6.836, 9.14, 19.441], [0.609, 0.482, 19.77], [7.864, 9.261, 23.111], [4.084, 9.257, 21.726], [-0.05, 0.513, 22.011], [7.864, 2.261, 23.115], [8.052, 5.705, 17.66], [7.864, 5.762, 23.118], [2.613, 5.756, 23.12], [-0.051, 7.512, 22.012], [3.757, 7.509, 23.543], [4.528, 0.457, 17.917], [3.762, 4.007, 23.545], [8.45, 9.72, 18.446], [5.198, 7.509, 22.015], [7.95, 7.443, 19.468], [4.086, 5.759, 21.732], [8.705, 0.814, 17.184], [1.316, 7.508, 23.488], [-0.047, 4.012, 22.016], [2.606, 4.051, 19.565], [1.393, 9.113, 19.322], [9.009, 0.509, 23.536], [9.336, 9.263, 21.72], [5.637, 2.346, 17.792], [3.757, 0.504, 23.538], [1.366, 2.269, 21.532], [7.275, 0.517, 15.944], [0.127, 7.537, 19.844], [5.372, 3.999, 19.884], [4.125, 7.496, 18.126], [5.203, 4.011, 22.019], [2.64, 7.428, 19.534], [1.36, 2.343, 19.336], [2.933, 5.701, 17.663], [4.089, 2.261, 21.732], [1.362, 9.26, 21.529], [9.012, 4.01, 23.539], [5.198, 0.509, 22.013], [5.602, 9.125, 17.879], [6.782, 5.779, 19.4], [1.32, 4.012, 23.493], [6.7, 7.661, 14.111], [9.337, 5.762, 21.729], [6.815, 6.919, 11.058], [0.519, 8.781, 17.539], [6.713, 2.644, 14.903], [3.19, 1.775, 18.683], [6.168, 5.886, 12.786], [0.474, 2.784, 17.59], [8.268, 9.425, 14.467], [6.672, 6.608, 16.077], [4.517, 8.512, 14.036], [4.503, 7.433, 16.098], [2.264, 8.164, 14.608], [3.487, 3.26, 16.352], [10.496, 9.083, 13.958], [8.629, 3.018, 16.427], [1.968, 1.555, 14.95], [1.492, 9.924, 15.717], [0.109, 2.666, 15.221], [7.295, 3.979, 13.144], [8.526, 1.972, 18.828], [3.631, 5.39, 15.241]]}, "run_times": ["melt and quench of 2 cells with the learned potential PET-MAD, 64 runs (164 atoms): 2,638 to 8,267 s each on 4 vCPUs (AMD EPYC, Intel Xeon).", "r²SCAN relaxation, 128 runs (164 atoms): 107 to 719 s each on 16 vCPUs (AMD EPYC, Intel Xeon).", "HSE06 single point, 4 runs (164 atoms): 399 to 619 s each on 16 vCPUs (AMD EPYC, Intel Xeon)."]}